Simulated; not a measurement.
{"material": "amorphous SiO₂/largely crystalline HfO₂ with an oxide layer of 50% Ba and 50% Sr", "family": "dipole layers between amorphous silica and largely crystalline hafnia", "design": {"dopant": "Ba", "codopant": "Sr", "share": 50}, "added_cations_1e14_per_cm2": {"Ba": 3.63, "Sr": 3.63}, "method": "Learned potentials made this structure. NEP89 quenched the two films, and PET-MAD relaxed them, and then, with every mass set to 25 u, melted the middle of the stack at 5000 K, held it at 3200 K for 4.5 ps, cooled it to 1400 K in 9 ps and then to 100 K, and relaxed it. r²SCAN at 500 eV (PAW, Γ point, dipole correction) then relaxed it for up to 12 steps, towards 0.12 eV/Å. Atoms tagged 0 stayed where the potentials put them, and those tagged 2 moved as one body. The undoped stacks' and crystalline oxides' values were calculated beforehand in the DFT code, with the same PAW files. A threshold shift is the vacuum step of a blank, which is the same stack with a layer of HfO₂, less this stack's.", "check_against_measurements": "This method missed its check: for six elements, differences between mean shifts were 0.32 V off, where 0.25 was allowed and predicting no change gives 0.44. That supports a large change's direction, and not its size. The other quantities are unchecked. No measured shift was compared for Ba. Measured with Sr alone, in other stacks: the most negative of five caps of unknown dose (Kirsch et al., Applied Physics Letters, 2008), whose shifts were 0.25 to 0.6 V in size (Sivasubramani et al., VLSI Symposium 2007).", "limits": "There is no silicon channel, gate metal or fixed charge, and the layer was put at the interface by hand. The potentials have no explicit long-range electrostatics. PET-MAD's energies favour large dipoles more than r²SCAN's do, so it probably exaggerates differences between layers. The slab's free faces can set its gap. The melt's height is fixed by an assumed volume for each oxide, which the added thickness mostly repeats.", "note": "This is one small glass. Its step scatters from glass to glass by 0.6 to 1.2 V, depending on the layer, so only the mean of many is a prediction. A state's shares are as the DFT code divides it among the atoms, and another division would give other shares.", "zero_of_the_shifts": "The blank only adds HfO₂ to HfO₂, which should shift nothing, yet its vacuum step lies 0.26 ± 0.05 V from that of the stack with no layer, for an unknown cause. So the zero of these shifts is unsure by about that much, and those from the blank were mostly more negative than the measured ones.", "threshold_shift_of_all_cells_V": {"mean": -1.174, "standard_error": 0.09, "cells": 127, "mean_from_the_stack_with_no_layer": -0.912}, "r2SCAN": {"vacuum_step_hafnia_less_silica_eV": -0.313, "slab_gap_eV": 3.987, "highest_filled_state_shares": {"Si": 0.0, "O": 0.94, "Hf": 0.04, "Ba": 0.01, "Sr": 0.01}, "lowest_empty_state_shares": {"Si": 0.17, "O": 0.68, "Hf": 0.05, "Ba": 0.07, "Sr": 0.03}, "threshold_shift_V": -1.829, "largest_force_left_eV_per_angstrom": 0.234, "dopants": {"Ba": {"effective_coordination_number": 5.53, "oxygen_bond_angstrom": 2.725, "share_of_its_oxygens_on_Si": 0.75, "share_of_its_oxygens_on_Hf": 0.38}, "Sr": {"effective_coordination_number": 4.87, "oxygen_bond_angstrom": 2.48, "share_of_its_oxygens_on_Si": 0.56, "share_of_its_oxygens_on_Hf": 0.5}}, "Si_O_Si_bridges": 41, "oxygens_on_one_Si": 14, "O_O_bonds": 0}, "structure_from_the_learned_potentials": {"cell_angstrom": [10.5, 10.5, 29.0], "elements": "Si Si O O O Si O Si Si O O Si O O Si O O O O O O Si O O Si Si Si Si O O O Si O O O O Si O Si O O O O O Si O O O Si O O Si O Si O O Si O O O Si O Si O O O O O Si O Si O Hf O Hf O O O O O O O O O Hf Hf Hf Hf O O O O O O O Hf Hf Hf O O O O O Hf Hf O O O O Hf O Hf O O O Hf O Hf Hf O Hf O O Hf O O O O Hf Hf Hf O Hf O O O O O Hf O Hf O O O Ba O Sr O Sr Ba Ba Ba O Sr Sr O O O O O", "tags": "1101001110111000010010110100001001100010000000110111110001011111001110111111111111212121212221121122212222212222121221221212122121211121211112221111111111111111", "positions_angstrom": [[0.099, 4.295, 12.392], [8.734, 9.269, 10.482], [6.332, 1.3, 5.091], [9.816, 8.075, 10.936], [5.314, 8.679, 8.298], [4.929, 1.329, 5.945], [3.708, 4.009, 13.61], [7.755, 5.488, 9.468], [2.912, 10.28, 10.612], [9.841, 3.925, 6.818], [4.774, 4.446, 11.049], [6.92, 10.447, 16.087], [7.377, 5.37, 11.024], [1.359, 10.039, 5.338], [8.41, 9.022, 7.285], [3.289, 8.158, 5.518], [5.456, 6.79, 6.314], [7.45, 2.687, 11.538], [3.045, 9.826, 7.531], [9.927, 9.384, 6.856], [7.342, 9.21, 11.244], [8.284, 3.799, 7.28], [2.668, 3.437, 10.16], [9.79, 8.079, 13.946], [10.483, 0.13, 5.983], [10.324, 6.684, 10.309], [7.74, 1.018, 5.865], [6.879, 6.454, 7.009], [4.402, 2.863, 6.025], [0.426, 1.409, 6.853], [3.018, 10.008, 12.151], [3.821, 6.833, 6.297], [3.861, 0.31, 5.254], [9.183, 6.158, 9.316], [0.973, 6.947, 9.23], [8.003, 7.577, 6.68], [0.567, 2.962, 7.244], [3.082, 6.84, 7.775], [1.342, 2.512, 10.204], [7.867, 2.301, 6.852], [8.279, 9.181, 8.877], [9.19, 0.723, 5.112], [6.716, 6.516, 8.628], [3.444, 5.372, 5.67], [4.472, 10.071, 8.304], [1.948, 3.514, 6.67], [6.335, 4.391, 13.197], [4.275, 0.232, 9.811], [2.856, 9.693, 5.9], [4.05, 10.452, 18.148], [9.027, 4.308, 12.898], [2.523, 7.292, 9.194], [9.486, 0.146, 10.703], [7.562, 4.116, 12.118], [8.104, 3.951, 8.872], [0.556, 2.949, 8.862], [3.469, 4.04, 6.62], [1.773, 0.937, 10.284], [7.447, 10.14, 6.647], [7.898, 9.983, 14.895], [4.787, 4.855, 12.698], [2.666, 8.75, 9.916], [2.4, 3.75, 14.589], [1.056, 4.353, 13.72], [3.98, 4.497, 8.125], [5.157, 0.792, 7.478], [3.263, 6.154, 10.122], [10.393, 0.015, 14.6], [3.698, 4.609, 9.795], [7.414, 4.981, 6.584], [9.398, 9.284, 14.92], [0.274, 5.628, 11.459], [7.632, 6.604, 19.763], [7.501, 2.783, 18.216], [7.58, 1.446, 19.718], [7.573, 8.073, 18.382], [0.616, 10.451, 18.051], [0.643, 2.606, 18.194], [2.578, 8.916, 16.344], [9.344, 5.477, 20.043], [2.367, 2.779, 20.128], [9.246, 0.228, 19.764], [2.358, 9.657, 23.9], [5.886, 5.508, 19.968], [2.356, 2.973, 22.375], [2.369, 3.804, 18.147], [5.856, 8.222, 22.38], [9.38, 9.19, 18.374], [4.106, 6.819, 21.894], [7.631, 0.042, 17.625], [9.358, 9.654, 23.905], [7.606, 9.341, 22.088], [2.356, 1.597, 23.847], [4.102, 2.653, 18.108], [2.382, 4.568, 16.025], [4.108, 0.308, 23.472], [2.318, 9.174, 18.231], [9.317, 4.039, 18.475], [2.357, 6.848, 23.85], [0.607, 9.341, 22.085], [0.609, 6.82, 21.894], [5.846, 8.031, 20.265], [0.606, 4.091, 22.082], [5.856, 2.974, 22.375], [7.608, 0.307, 23.473], [2.354, 4.406, 23.901], [7.605, 6.821, 21.894], [0.812, 5.151, 18.487], [4.105, 1.57, 21.891], [7.607, 5.557, 23.474], [0.609, 1.569, 21.889], [9.357, 2.973, 22.374], [9.4, 8.005, 20.208], [5.858, 4.402, 23.904], [7.674, 5.265, 18.23], [4.106, 5.557, 23.476], [7.608, 1.569, 21.89], [5.819, 9.228, 18.461], [0.607, 5.557, 23.473], [9.357, 6.844, 23.848], [0.622, 1.273, 19.723], [4.107, 4.091, 22.087], [3.636, 5.161, 18.808], [9.357, 8.223, 22.379], [2.329, 0.176, 19.944], [4.11, 9.344, 22.084], [9.357, 1.593, 23.843], [9.483, 8.709, 16.436], [2.358, 8.224, 22.378], [4.065, 1.346, 19.702], [0.608, 0.308, 23.471], [2.364, 7.686, 20.171], [4.229, 6.729, 19.851], [5.791, 9.273, 16.346], [5.856, 9.651, 23.909], [5.938, 0.231, 19.814], [9.357, 4.404, 23.902], [9.343, 2.728, 20.18], [5.811, 4.104, 18.48], [5.805, 2.722, 20.228], [0.495, 6.654, 19.817], [5.858, 1.591, 23.842], [7.607, 4.091, 22.085], [5.854, 6.842, 23.85], [0.105, 6.375, 15.817], [6.186, 1.313, 15.699], [0.1, 1.771, 16.031], [9.443, 3.959, 16.463], [3.832, 0.467, 15.663], [4.445, 6.865, 15.736], [5.337, 7.944, 11.008], [7.162, 1.214, 9.761], [4.643, 6.397, 13.016], [7.184, 3.486, 15.509], [0.526, 9.831, 12.476], [2.238, 2.206, 14.95], [0.569, 7.881, 18.261], [5.541, 4.714, 16.65], [0.477, 2.97, 11.513], [4.25, 7.884, 18.234]]}, "structure_after_r2SCAN": {"cell_angstrom": [10.5, 10.5, 29.0], "elements": "Si Si O O O Si O Si Si O O Si O O Si O O O O O O Si O O Si Si Si Si O O O Si O O O O Si O Si O O O O O Si O O O Si O O Si O Si O O Si O O O Si O Si O O O O O Si O Si O Hf O Hf O O O O O O O O O Hf Hf Hf Hf O O O O O O O Hf Hf Hf O O O O O Hf Hf O O O O Hf O Hf O O O Hf O Hf Hf O Hf O O Hf O O O O Hf Hf Hf O Hf O O O O O Hf O Hf O O O Ba O Sr O Sr Ba Ba Ba O Sr Sr O O O O O", "tags": "1101001110111000010010110100001001100010000000110111110001011111001110111111111111212121212221121122212222212222121221221212122121211121211112221111111111111111", "positions_angstrom": [[0.096, 4.397, 12.198], [8.756, 9.341, 10.458], [6.332, 1.3, 5.091], [9.76, 8.096, 10.853], [5.314, 8.679, 8.298], [4.929, 1.329, 5.945], [3.722, 4.01, 13.448], [7.801, 5.51, 9.413], [2.958, 10.296, 10.659], [9.841, 3.925, 6.818], [4.824, 4.497, 10.942], [6.533, 10.408, 15.433], [7.452, 5.48, 10.971], [1.359, 10.039, 5.338], [8.41, 9.022, 7.285], [3.289, 8.158, 5.518], [5.456, 6.79, 6.314], [7.502, 2.793, 11.496], [3.045, 9.826, 7.531], [9.927, 9.384, 6.856], [7.358, 9.39, 11.211], [8.284, 3.799, 7.28], [2.69, 3.42, 10.158], [9.827, 8.458, 13.55], [10.483, 0.13, 5.983], [10.306, 6.784, 10.125], [7.74, 1.018, 5.865], [6.879, 6.454, 7.009], [4.402, 2.863, 6.025], [0.426, 1.409, 6.853], [3.047, 10.177, 12.227], [3.821, 6.833, 6.297], [3.861, 0.31, 5.254], [9.202, 6.2, 9.117], [0.957, 7.175, 9.092], [8.003, 7.577, 6.68], [0.567, 2.962, 7.244], [3.082, 6.84, 7.775], [1.358, 2.51, 10.186], [7.867, 2.301, 6.852], [8.279, 9.181, 8.877], [9.19, 0.723, 5.112], [6.716, 6.516, 8.628], [3.444, 5.372, 5.67], [4.472, 10.071, 8.304], [1.948, 3.514, 6.67], [6.346, 4.518, 13.093], [4.29, 0.247, 9.81], [2.856, 9.693, 5.9], [3.7, 10.764, 17.694], [9.07, 4.448, 12.79], [2.533, 7.34, 9.192], [9.521, 0.225, 10.588], [7.597, 4.226, 12.063], [8.104, 3.951, 8.872], [0.556, 2.949, 8.862], [3.469, 4.04, 6.62], [1.797, 0.936, 10.292], [7.447, 10.14, 6.647], [7.366, 9.578, 14.32], [4.793, 4.906, 12.589], [2.766, 8.75, 10.007], [2.308, 3.782, 14.278], [1.117, 4.619, 13.431], [3.98, 4.497, 8.125], [5.157, 0.792, 7.478], [3.152, 6.134, 10.112], [9.554, 0.464, 14.306], [3.676, 4.626, 9.77], [7.414, 4.981, 6.584], [8.988, 9.453, 14.486], [0.273, 5.627, 11.157], [7.296, 6.937, 19.378], [7.183, 3.052, 17.818], [7.239, 1.825, 19.393], [7.207, 8.372, 17.973], [0.255, 10.781, 17.596], [0.309, 2.929, 17.866], [2.135, 9.194, 15.848], [9.034, 5.838, 19.646], [2.049, 3.114, 19.774], [8.844, 0.575, 19.234], [2.014, 10.007, 23.505], [5.54, 5.875, 19.601], [2.012, 3.323, 21.98], [2.074, 4.095, 17.88], [5.512, 8.572, 21.986], [9.006, 9.49, 17.878], [3.762, 7.168, 21.5], [7.285, 0.182, 16.901], [9.014, 10.003, 23.51], [7.262, 9.69, 21.693], [2.011, 1.947, 23.452], [3.81, 2.967, 17.804], [2.185, 4.469, 15.759], [3.764, 0.658, 23.077], [1.978, 9.518, 17.736], [9.026, 4.378, 18.112], [2.013, 7.197, 23.455], [0.262, 9.69, 21.69], [0.265, 7.17, 21.499], [5.465, 8.41, 19.842], [0.262, 4.44, 21.687], [5.512, 3.324, 21.98], [7.264, 0.656, 23.078], [2.01, 4.755, 23.506], [7.261, 7.17, 21.499], [0.536, 5.492, 18.127], [3.761, 1.919, 21.496], [7.263, 5.907, 23.079], [0.265, 1.918, 21.494], [9.013, 3.323, 21.98], [9.058, 8.373, 19.784], [5.514, 4.752, 23.509], [7.333, 5.548, 17.907], [3.762, 5.907, 23.081], [7.264, 1.919, 21.495], [5.45, 9.544, 17.976], [0.263, 5.906, 23.078], [9.013, 7.194, 23.453], [0.246, 1.565, 19.327], [3.763, 4.441, 21.692], [3.38, 5.52, 18.328], [9.013, 8.573, 21.984], [1.974, 0.512, 19.5], [3.766, 9.693, 21.688], [9.013, 1.943, 23.448], [9.154, 8.855, 15.987], [2.014, 8.573, 21.983], [3.744, 1.627, 19.298], [0.264, 0.658, 23.076], [2.021, 8.034, 19.783], [3.884, 7.087, 19.453], [5.323, 9.378, 15.874], [5.512, 10.001, 23.514], [5.641, 0.578, 19.296], [9.013, 4.753, 23.507], [9.007, 3.068, 19.815], [5.477, 4.427, 18.14], [5.488, 3.065, 19.863], [0.163, 7.034, 19.417], [5.514, 1.941, 23.447], [7.263, 4.441, 21.69], [5.51, 7.192, 23.455], [-0.03, 6.67, 15.443], [5.868, 1.247, 14.864], [-0.1, 2.08, 15.696], [9.173, 4.265, 16.12], [3.548, 0.384, 14.734], [4.174, 6.93, 15.471], [5.518, 7.882, 10.887], [7.084, 1.228, 9.828], [4.566, 6.446, 12.853], [6.924, 3.39, 15.327], [0.454, 10.397, 12.489], [1.948, 2.219, 14.332], [0.238, 8.212, 17.832], [5.308, 4.844, 16.249], [0.461, 2.966, 11.476], [3.862, 8.208, 17.809]]}, "run_times": ["melt and quench of 2 cells with the learned potential PET-MAD, 64 runs (160 atoms): 2,020 to 5,320 s each on 4 vCPUs (AMD EPYC, Intel Xeon).", "r²SCAN relaxation, 127 runs (160 atoms): 115 to 1,219 s each on 16 vCPUs (AMD EPYC, Intel Xeon).", "HSE06 single point, 4 runs (160 atoms): 393 to 486 s each on 16 vCPUs (AMD EPYC)."]}